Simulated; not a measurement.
{"formula": "Cs4(HSeO4)2(H3AsO4)(SeO4)", "space_group": "P2_1", "property": "effective masses", "method": {"name": "r²SCAN without spin–orbit coupling or phonons, as the bare bands' conductivity masses, averaged over each edge's carriers at 300 K", "program": "The DFT code and BoltzTraP2 26.3.1", "known_error": "We have no test on bands as narrow as its holes', whose masses depend strongly on the functional, and whose real carriers often hop as small polarons, while in our tests the electrons' masses of 12 semiconductors were 8% off HSE06's."}, "notes": ["A carrier's mass is the harmonic mean over directions.", "The distance to the next band is the least at one k-point, among the states within 0.1 eV of the edge.", "A density-of-states mass gives the effective density of states at 300 K, and can lie under the conductivity mass where a band isn't parabolic.", "Values are capped at 50 mₑ. A heavier mass is only rough, and the interpolation's noise can make it far too light.", "The remaining notes are on the crystal's structure and ground state.", "The gap in r²SCAN is typically 20 to 30% too narrow, by our tests."], "caution": "The crystal's structure or ground state is in some doubt; see the notes after the results.", "values": {"electron_mass_mₑ": 0.61, "electron_masses_by_direction_mₑ": {"along b": 0.58, "at 12° from [10−1]": 0.59, "at 25° from [101]": 0.67}, "electron_density_of_states_mass_mₑ": 0.6, "effective_density_of_conduction_states_at_300_K_per_cm3": 1.2e+19, "conduction_bottom_at": "Γ", "distance_to_the_next_conduction_band_eV": 0.49, "hole_mass_mₑ": "over 50", "hole_masses_by_direction_mₑ": {"at 5° from a": "over 50", "along b": "over 50", "at 5° from the normal to the ab plane": "over 50"}, "hole_density_of_states_mass_mₑ": 22, "effective_density_of_valence_states_at_300_K_per_cm3": 2.5e+21, "valence_top_at": "Γ", "distance_to_the_next_valence_band_eV": 0.0}, "structure": {"cell": {"a": 5.938, "b": 13.9, "c": 11.968, "beta": 96.19}, "sites": [["Cs", "2a", 0.2058, 0, 0.4074], ["Cs", "2a", 0.2231, 0.2565, 0.1364], ["Cs", "2a", 0.2835, 0.0174, 0.8626], ["Cs", "2a", 0.2924, 0.2786, 0.5841], ["H", "2a", 0.1297, 0.6782, 0.3231], ["H", "2a", 0.1096, 0.9192, 0.0887], ["H", "2a", 0.2301, 0.6428, 0.0203], ["H", "2a", 0.3678, 0.6028, 0.6838], ["H", "2a", 0.404, 0.3257, 0.8924], ["As", "2a", 0.2533, 0.7696, 0.1426], ["Se", "2a", 0.2251, 0.7544, 0.6487], ["Se", "2a", 0.2468, 0.5099, 0.8683], ["Se", "2a", 0.2723, 0.5262, 0.3579], ["O", "2a", 0.0207, 0.2014, 0.3574], ["O", "2a", 0.0324, 0.0153, 0.1331], ["O", "2a", 0.0666, 0.6174, 0.3537], ["O", "2a", 0.1431, 0.6648, 0.0853], ["O", "2a", 0.184, 0.7831, 0.2708], ["O", "2a", 0.1574, 0.858, 0.0499], ["O", "2a", 0.2063, 0.4606, 0.2468], ["O", "2a", 0.2448, 0.4719, 0.4755], ["O", "2a", 0.2858, 0.8133, 0.7653], ["O", "2a", 0.2643, 0.8146, 0.5365], ["O", "2a", 0.3411, 0.4182, 0.9475], ["O", "2a", 0.3152, 0.4974, 0.7394], ["O", "2a", 0.3593, 0.6097, 0.9243], ["O", "2a", 0.4279, 0.6622, 0.6493], ["O", "2a", 0.4589, 0.2612, 0.8641], ["O", "2a", 0.4851, 0.0808, 0.6441]], "relaxed_in": "r²SCAN", "starting_structure": "a calculated one from the Materials Project"}, "ground_state": {"method": "r²SCAN", "program": "dft", "energy_above_hull_meV_per_atom": 0, "magnetic_order": "none"}, "notes_on_the_results": {"notes": ["Holes, whose edge lies at Γ: 140 mₑ at 5° from a, 250 along b and 260 at 5° from the normal to the ab plane, with a harmonic mean of 200. Their density-of-states mass, with all bands and valleys, is 21.8 mₑ. At the edge's own wavevector, the next band lies 0.01 eV lower. Among the states within 0.1 eV of the edge, that vertical distance falls to zero.", "The remaining notes are on the crystal's structure and ground state.", "The crystal's relaxation moved far from the starting structure."]}, "run_times": {"this_property": ["r²SCAN single point with band energies, 6 runs (58 atoms, 12 k-points): from 33 s (bands at 22 k-points) to 5.5 min (bands at 320 k-points) on 16 vCPUs (AMD EPYC), summing to 16 min.", "BoltzTraP2, band interpolation and Boltzmann transport (58 atoms, 16 bands, 408 irreducible k-points): 17 s on 4 vCPUs (AMD EPYC).", "Together these used 4.3 vCPU-hours."]}}